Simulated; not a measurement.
{"material": "amorphous As₂₈Ga₁₂Ge₁₁Se₄₉", "nominal_atomic_percent": {"As": 28.0, "Ga": 12.0, "Ge": 11.0, "Se": 49.0}, "how_its_cells_were_made": "A learned potential (a NEP) cooled 6 melts of about 100 atoms (starting temperature 1200 K) at 0.7 K/ps, under 0.3 GPa, and another, PET-MAD, annealed them. VASP, in r²SCAN+rVV10 without spin, then relaxed each glass's atoms and volume at 0 K. The melts were cooled under a load, which was chosen to bring six trial glasses near their measured densities. So fast a quench leaves more disorder than a real glass has, and the composition may really crystallise or unmix.", "cell": "Number 3 of 6. One cell's values scatter about the glass's.", "atoms_in_the_cell": {"As": 28, "Ga": 12, "Ge": 11, "Se": 49}, "structure": {"method": "A learned potential's quench, last relaxed in r²SCAN+rVV10 by our DFT code.", "cubic_cell_side_angstrom": 13.898, "positions_angstrom": {"As": [[6.79, 0.41, 12.37], [2.7, 2.76, 10.15], [1.24, 13.32, 11.18], [11.26, 10.58, 1.51], [8.13, 10.77, 13.24], [1.76, 0.84, 4.8], [4.22, 1.03, 5.11], [5.84, 5.05, 10.82], [4.75, 12.86, 3.73], [13.31, 4.24, 0.37], [1.04, 2.55, 6.48], [13.77, 3.44, 2.79], [5.14, 7.65, 13.07], [10.25, 9.46, 13.28], [10.74, 11.36, 10.11], [12.75, 11.94, 8.77], [5.45, 3.76, 12.91], [0.81, 7.06, 0.71], [4.53, 5.6, 0.46], [4.69, 13.51, 9.4], [11.29, 2.68, 5.26], [10.66, 13.56, 11.29], [12.68, 13.7, 0.16], [3.38, 0.67, 11.37], [2.41, 4.41, 5.49], [11.59, 11.4, 6.6], [1.44, 5.17, 13.04], [5.8, 12.3, 11.29]], "Ga": [[9.69, 4.6, 8.09], [13.83, 9.75, 8.78], [8.01, 5.85, 0.55], [7.49, 0.55, 2.02], [3.11, 7.71, 6.59], [3.16, 9.41, 2.35], [12.66, 4.64, 10.53], [5.55, 9.12, 4.19], [6.61, 6.8, 6.51], [10.25, 8.08, 7.37], [5.96, 3.99, 3.7], [2.15, 11.11, 5.33]], "Ge": [[10.31, 13.48, 6.84], [9.83, 3.13, 12.12], [11.58, 6.02, 13.83], [13.09, 6.62, 6.95], [2.47, 11.22, 10.78], [11.71, 9.4, 4.54], [1.99, 0.06, 1.51], [9.62, 0.94, 9.45], [13.59, 2.0, 13.2], [8.87, 13.07, 12.93], [7.77, 1.59, 5.34]], "Se": [[12.97, 2.3, 10.91], [6.17, 6.0, 2.2], [9.75, 10.35, 3.33], [5.11, 8.23, 7.75], [4.65, 11.2, 5.56], [5.63, 0.38, 0.54], [0.31, 5.23, 4.35], [11.51, 1.27, 8.03], [1.34, 9.2, 10.67], [1.62, 11.05, 3.04], [1.97, 2.09, 13.88], [7.53, 10.71, 10.86], [5.91, 4.51, 6.03], [7.49, 7.25, 12.61], [10.58, 5.51, 11.68], [7.95, 2.73, 3.07], [7.76, 3.53, 13.68], [11.07, 7.0, 5.38], [9.49, 10.3, 7.05], [4.12, 2.48, 3.16], [4.9, 3.38, 9.37], [1.01, 12.99, 6.27], [12.93, 7.84, 13.16], [11.36, 3.48, 2.98], [3.58, 7.62, 4.15], [0.87, 12.49, 13.47], [2.44, 8.67, 0.16], [5.45, 9.94, 1.97], [1.15, 9.25, 6.59], [12.65, 8.82, 2.35], [4.14, 11.16, 12.55], [7.16, 13.02, 3.97], [12.1, 4.52, 8.17], [2.22, 5.65, 7.51], [2.25, 1.36, 8.25], [7.57, 8.04, 4.74], [9.27, 3.88, 5.83], [9.64, 0.13, 1.05], [13.5, 0.16, 2.35], [8.63, 3.12, 9.86], [4.02, 6.59, 11.16], [3.55, 11.55, 8.72], [10.09, 0.59, 4.65], [0.71, 5.89, 10.85], [11.94, 10.74, 12.08], [12.14, 7.98, 8.98], [8.17, 13.62, 8.0], [8.49, 6.68, 8.37], [10.03, 6.52, 1.61]]}}, "density": {"method": "The volume that VASP's r²SCAN+rVV10 gave after the learned potential's quench.", "known_error": "It was about 4% under the measured density in 32 chalcogenide glasses and films.", "g_per_cm3": 4.7}, "thermal_conductivity": {"method": "Calculated by the harmonic theory of Allen and Feldman, in r²SCAN+rVV10 without spin, by our plane-wave PAW DFT code. That relaxed the cell's atoms again at its volume, to 0.003 eV/Å, and found its force constants by perturbation theory, at 420 eV and Γ. They were interpolated to 4×4×4 wavevectors, with the long-ranged forces of the Born charges. A mode's diffusivity sums its couplings to the others by the heat flux, and we gave that sum's delta function a Gaussian's standard deviation of 0.43 meV, which is four spacings of the lower half of the modes. The modes have Bose–Einstein statistics, and the structure is frozen at every temperature. Anharmonicity, the long free paths of sound waves, any electrons' heat and a film's interfaces are left out.", "known_error": "It usually reads low, and it failed its check on changes. For about 35 chalcogenide glasses and films at room temperature, it gave a median of about 0.75 of the measured value, and 0.6 to 1.15 for eight in ten. Most bulk selenides read about 0.7, as did Ge₂Sb₂Te₅, the best-measured film, while one laboratory's films and two Te-rich glasses mostly read high. It followed the changes among bulk Ge–Ga–Se glasses, but among like tellurides it did worse than assuming none. Other temperatures are unchecked, and many such glasses soften or crystallise below 600 K.", "at_300_k_w_per_m_k": 0.186, "along_x_y_and_z_at_300_k_w_per_m_k": [0.172, 0.199, 0.187], "by_temperature_w_per_m_k": {"100 K": 0.163, "150 K": 0.176, "200 K": 0.181, "250 K": 0.184, "300 K": 0.186, "400 K": 0.188, "500 K": 0.188, "600 K": 0.189}}, "dielectric_response": {"method": "Perturbation theory in r²SCAN+rVV10 by our DFT code, on one shifted k-point, with the ions' part from the harmonic modes at Γ. One soft mode can dominate that part in a cell.", "known_error": "These weren't checked against measurements, and defect levels in a quenched cell's gap can inflate them. In 99 chalcogenide cells the electronic constant was a median 6% above that of a method in VASP, and the static one 9%. In this cell, the program warned that the k-points may be too few for this response.", "electronic_dielectric_constant": 9.62, "static_dielectric_constant": 14.9, "mean_born_charges_e": {"As": 0.87, "Ga": 2.6, "Ge": 2.23, "Se": -1.64}}, "run_times": ["r²SCAN+rVV10 relaxation, perturbation theory with a field and Allen–Feldman sums in our DFT code (100 atoms): 3,217 s on 16 vCPUs (AMD EPYC)."]}